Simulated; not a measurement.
{"material": "Au₂Pb on AlN(0001)", "family": "contacts to nitride semiconductors", "design": {"semiconductor": "AlN", "face": "(0001)", "contact": "Au2Pb"}, "name": "Au₂Pb on AlN(0001)", "semiconductor": "AlN", "semiconductor_face": "(0001)", "contact": "Au2Pb", "contact_structure": "relaxed from COD 1510457", "contact_space_group": "Fd-3m", "spin": "none, so any magnetic order is left out", "terminating_element": null, "segregated_element": null, "method": "Periodic cells of alternating semiconductor and contact, each with two interfaces and its own orientation of the contact, which takes the strain. The learned potential PET-MAD chose each cell's endings and arrangement. Our DFT code then relaxed all but the semiconductor's middle in r²SCAN (PAW, 480 eV). A barrier joins r²SCAN's Fermi level to the bulk's HSE06 band edges through the electrostatic potential in that middle, with spin–orbit coupling in the valence edge. It is the named face's, and the interface energy is the mean of that face's and the opposite one's. The interface energy is against the bulk semiconductor and the strained contact, whose strain energy is the learned potential's, at the chemical potentials given, which are in the middle of any range that is left free, and against the pure element for any added atoms. That with no reservoir has each cell at the potentials that favour it least, of those that the two crystals allow. A relaxation has settled once its forces are under 0.12 eV/Å and the next step promises under 0.03 eV, or once they are under 0.35 eV/Å and two steps have gained under 0.03 eV.", "check_against_measurements": {"summary": "This method failed its comparison with measurements on such contacts. Against published electron barriers of 13 contacts on GaN and AlN, it was 1.16 eV off (root mean square), though studies of n-type and p-type layers differ by more than that among themselves. Within one study, the difference between two contacts was 1.00 eV off, which is worse than the 0.42 eV of predicting none. AlGaN₂, BN, most compounds and interface energies are unchecked. That comparison came before the search was made to favour stoichiometric faces, and a rerun of most of its cases was still worse than predicting none. The calculated gaps of GaN and AlN are 3.15 and 5.61 eV, against a measured 3.43 (Liu et al., MRS Proceedings) and 6.02 (Physical Review B 82, 075208, 2010). So these values are this method's, and aren't known to be a real contact's.", "properties": {}}, "notes": ["with one cell, the barrier is that of the arrangement found, and another search could give a different one", "on this polar face the barrier is rough, as the potential's slope in the semiconductor's middle is followed in a straight line to the face", "every interface is clean and at 0 K; the search lets the outer 3 to 4 Å of each crystal mix, which for a reactive metal can take up most or all of the contact, as that may be only 11 Å thick", "the search is short and can miss the lowest arrangement, and the barriers have no image lowering or band bending", "the k-mesh is shifted to leave out the zone's centre, so states at a band's very edge aren't sampled; a negative barrier means that the Fermi level lies in the band, and its size is rough", "VASP supplied the band edges' small steps from the k-mesh to the true extrema, and the spin–orbit shift", "in choosing the cells, any more or less N than a stoichiometric face has was priced at whichever end of the semiconductor's range of chemical potentials favours it least", "the search could add or remove outer atoms, so the element that meets the contact needn't be the one that usually ends this face"], "electron_barrier_eV": 2.05, "hole_barrier_eV": 3.55, "hse06_band_gap_eV": 5.61, "interface_energy_J_per_m2": 1.41, "interface_energy_with_no_reservoir_J_per_m2": 1.44, "values_are": "means over the cells", "cells_without_a_result": 0, "barrier_standard_error_eV": 0.27, "barrier_standard_error_is": "from the 0.27 eV by which such a contact's cells usually scatter", "chemical_potentials_against_the_elements_eV": {"Al": -1.63, "N": -1.63, "Au": -0.04, "Pb": -0.09}, "cells": [{"contact_face": "(111)", "contact_strains_percent": [-5.4, -5.4], "area_angstrom2": 25.1, "formula": "Al27Au10N27Pb4", "electron_barrier_eV": 2.05, "hole_barrier_eV": 3.55, "interface_energy_J_per_m2": 1.41, "rough_electron_barrier_at_the_opposite_face_eV": 3.92, "k_mesh": [6, 6, 1], "largest_force_eV_per_angstrom": 0.095, "relaxation_settled": true, "thickest_mixed_layer_angstrom": 0.0, "contact_atoms": 14, "contact_atoms_over_3.6_angstrom_from_the_semiconductors": 8, "structure_from_the_learned_potential": {"lattice_angstrom": [[0.0, 5.38, 0.0], [-4.659, -2.69, 0.0], [0.034, -0.031, 35.041]], "species": ["Pb", "Au", "Pb", "Au", "Au", "N", "N", "N", "Al", "Al", "Al", "N", "N", "N", "Al", "Al", "Al", "N", "N", "N", "Al", "Al", "Al", "N", "N", "N", "Al", "Al", "Al", "N", "N", "N", "Al", "Al", "Al", "N", "N", "N", "Al", "Al", "Al", "N", "N", "N", "Al", "Al", "Al", "N", "N", "N", "Al", "Al", "Al", "N", "N", "N", "Al", "Al", "Al", "Au", "Au", "Au", "Pb", "Au", "Pb", "Au", "Au", "Au"], "cartesian_positions_angstrom": [[0.002, 0.041, -15.179], [-3.097, 0.016, -14.935], [-1.557, 2.693, -12.52], [-0.005, 5.38, -12.395], [-3.11, -0.002, -12.349], [-1.555, 2.685, -10.222], [-4.66, 2.684, -10.207], [-3.107, -0.005, -10.192], [-1.554, 4.479, -9.664], [-4.659, -0.902, -9.665], [-3.107, 1.787, -9.664], [-1.551, -0.9, -7.757], [-3.105, 1.793, -7.757], [-0.001, 1.791, -7.757], [-3.106, -0.002, -7.176], [0.001, -0.002, -7.174], [-1.552, 2.688, -7.174], [-3.106, -0.002, -5.27], [-0.0, -0.001, -5.27], [-1.553, 2.688, -5.27], [-0.0, 1.792, -4.685], [-1.553, 4.482, -4.685], [-3.106, 1.792, -4.685], [0.0, 1.793, -2.781], [-1.553, 4.483, -2.781], [-3.106, 1.793, -2.781], [-3.106, 0.0, -2.193], [0.0, 0.0, -2.193], [-1.553, 2.69, -2.193], [-3.106, 0.0, -0.294], [0.0, 0.0, -0.294], [-1.553, 2.69, -0.294], [0.0, 1.793, 0.294], [-1.553, 4.483, 0.294], [-3.106, 1.793, 0.294], [0.0, 1.793, 2.193], [-1.553, 4.483, 2.193], [-3.106, 1.793, 2.193], [-3.106, 0.0, 2.781], [0.0, 0.0, 2.781], [-1.553, 2.69, 2.781], [-3.106, -0.0, 4.686], [0.0, 0.001, 4.696], [-1.553, 2.69, 4.695], [0.004, 1.797, 5.26], [-1.557, 4.485, 5.26], [-3.106, 1.789, 5.26], [-4.651, -0.889, 7.181], [-3.104, 1.784, 7.18], [-1.562, -0.891, 7.181], [-4.658, -2.688, 7.715], [-1.553, 2.691, 7.72], [-3.106, 0.002, 7.761], [-1.552, 2.69, 9.641], [-4.659, 2.692, 9.626], [-3.103, 0.003, 9.745], [-1.525, 4.474, 10.246], [-0.02, 1.777, 10.249], [-3.114, 1.824, 10.25], [-0.728, 1.372, 12.685], [-3.059, 2.703, 12.667], [-0.742, 4.055, 12.664], [-3.062, 0.026, 14.428], [-1.506, 2.705, 15.336], [0.045, 0.03, 15.896], [-1.996, -1.13, 17.746], [0.009, 2.36, 17.801], [-2.62, 1.567, 17.816]]}, "structure_relaxed_in_r2scan": {"lattice_angstrom": [[0.0, 5.38, 0.0], [-4.659, -2.69, 0.0], [-0.238, -0.396, 35.014]], "species": ["Pb", "Au", "Pb", "Au", "Au", "N", "N", "N", "Al", "Al", "Al", "N", "N", "N", "Al", "Al", "Al", "N", "N", "N", "Al", "Al", "Al", "N", "N", "N", "Al", "Al", "Al", "N", "N", "N", "Al", "Al", "Al", "N", "N", "N", "Al", "Al", "Al", "N", "N", "N", "Al", "Al", "Al", "N", "N", "N", "Al", "Al", "Al", "N", "N", "N", "Al", "Al", "Al", "Au", "Au", "Au", "Pb", "Au", "Pb", "Au", "Au", "Au"], "cartesian_positions_angstrom": [[0.106, 0.133, -15.128], [-3.102, 0.037, -14.942], [-1.552, 2.687, -12.54], [-0.014, 5.342, -12.365], [-3.135, -0.045, -12.347], [-1.563, 2.679, -10.228], [-4.67, 2.678, -10.175], [-3.116, -0.011, -10.189], [-1.563, 4.469, -9.66], [-4.672, -0.906, -9.661], [-3.112, 1.784, -9.662], [-1.562, -0.908, -7.749], [-3.109, 1.785, -7.75], [-0.007, 1.787, -7.749], [-3.112, -0.007, -7.171], [-0.006, -0.008, -7.176], [-1.559, 2.682, -7.168], [-3.109, -0.004, -5.265], [-0.003, -0.004, -5.268], [-1.556, 2.686, -5.263], [-0.002, 1.789, -4.686], [-1.555, 4.48, -4.687], [-3.109, 1.789, -4.686], [0.0, 1.793, -2.781], [-1.553, 4.483, -2.781], [-3.106, 1.793, -2.781], [-3.106, 0.0, -2.193], [0.0, 0.0, -2.193], [-1.553, 2.69, -2.193], [-3.106, 0.0, -0.294], [0.0, 0.0, -0.294], [-1.553, 2.69, -0.294], [0.0, 1.793, 0.294], [-1.553, 4.483, 0.294], [-3.106, 1.793, 0.294], [0.0, 1.793, 2.193], [-1.553, 4.483, 2.193], [-3.106, 1.793, 2.193], [-3.106, 0.0, 2.781], [0.0, 0.0, 2.781], [-1.553, 2.69, 2.781], [-3.106, 0.0, 4.682], [-0.0, 0.0, 4.692], [-1.553, 2.69, 4.692], [0.005, 1.796, 5.264], [-1.558, 4.486, 5.263], [-3.107, 1.788, 5.264], [-4.649, -0.891, 7.174], [-3.107, 1.784, 7.173], [-1.562, -0.891, 7.172], [-4.66, -2.69, 7.731], [-1.553, 2.69, 7.73], [-3.105, 0.001, 7.779], [-1.552, 2.688, 9.622], [-4.662, 2.691, 9.625], [-3.102, 0.004, 9.738], [-1.528, 4.464, 10.259], [-0.021, 1.781, 10.251], [-3.11, 1.827, 10.253], [-0.533, 1.508, 12.704], [-3.014, 2.578, 12.668], [-0.849, 4.197, 12.69], [-3.009, 0.057, 14.497], [-1.552, 2.674, 15.289], [0.117, 0.062, 15.952], [-2.039, -1.099, 17.676], [0.057, 2.53, 17.582], [-2.487, 1.614, 18.189]]}}], "run_times": ["structure search with the learned potential PET-MAD (68 atoms): 376 s on 16 vCPUs (Intel Xeon).", "r²SCAN relaxation in our DFT code (68 atoms): 273 s on 16 vCPUs (Intel Xeon).", "r²SCAN single point in our DFT code (68 atoms): 160 s on 16 vCPUs (Intel Xeon)."]}